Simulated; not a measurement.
{"step": "Al(N(CH3)2)3* + ZrF4* → Al(N(CH3)2)3F* + ZrF3*", "face": "D0₂₃-ZrAl₃(110)", "about": "Part of a network of reactions for the thermal atomic layer deposition of ZrAl3 on itself. The slab was cut from the crystal at rev-vdW-DF2's lattice (a = 4.007, c = 17.296 Å), and is 8.6 Å thick, with its lowest 57% of atoms held and Al outermost. In rev-vdW-DF2 it had the lowest surface energy of 26 endings of 5 low-index faces that aren't polar, each in its smallest cell, at chemical potentials midway between those of the film's equilibria with its two neighbouring solids. In rev-vdW-DF2's tests of this slab with Cl, CO and an adatom, a finer k-mesh than the energies' moved an energy of adsorption by up to 0.03 eV (1.9%), a wider cell (where the site was the same) by 0.01 eV (0.7%), and more held layers by 0.05 eV (3.6%), where the percentages are of those energies' mean size. The film is taken to be this form of the crystal, though it may grow in another, or be amorphous.", "method": "Plane-wave PAW DFT in our DFT code. rev-vdW-DF2 made the structures and vibrations, from starts that learned potentials proposed, and r²SCAN+rVV10, optB88-vdW and RPBE are single points on those structures. optB88-vdW is close kin to rev-vdW-DF2, so their agreement shows little, and RPBE has no dispersion, so it binds large fragments too weakly. A star marks what is adsorbed. Each fragment is alone in its cell on a clean face, where a film that grows is crowded and rough. Energies are electronic, with no zero-point energy unless they say so. The slab is Al110Zr30, with its lowest 80 atoms held, in a cell of 2.45 nm² by 27.5 Å, with a dipole correction. Its k-mesh is 2×2 shifted for structures and 2×2 shifted for energies, which are extrapolated from a Gaussian smearing of 0.2 eV. Each energy had a search for lower electronic states. rev-vdW-DF2's also tested for a magnet, and the other methods have spin only where it found one. Wavenumbers are with the slab held still, so by the reduced mass the stretch of a bond to one of its atoms is too low, by up to about half where that atom is much the lighter. Reactants and products are each at their lowest found, and apart, from runs that aren't among those timed here. For a metal complex that any cycle doses, a whole silane, H2, O2, O3 and N2O, that is only among the forms in which it lands from the gas. Atoms count as bonded within 1.22 times the sum of their covalent radii plus 0.1 Å, and hollows of different stacking aren't told apart.", "search": "The learned potential PET-MAD began 18 scans and 40 guesses with the bonds half made, and refined the lowest, which it also tried at 24 other places. Another learned potential climbed from 32 copies of the lowest tops. DFT tried 3 of the lowest paths, and a lower one may exist. Moves between sites and conformers are taken to be faster than the step. One calculator jumped between all these structures, which is the likely cause of any warning on its trajectory's energy.", "known_errors": ["Against 15 barriers of small molecules on Ru, Rh, Ir and NiAl, derived from measurements (three are those of functionals that match molecular beams, one of them RPBE), the mean absolute error was 0.41 eV (46% of the mean size) in rev-vdW-DF2, 0.50 (55%) in r²SCAN+rVV10, 0.35 (39%) in optB88-vdW and 0.16 (18%) in RPBE. On average rev-vdW-DF2 put the 7 from the gas 0.56 eV (77%) too low, the 5 splittings on the surface 0.29 eV (31%) too low and the 3 recombinations 0.28 eV (22%) too high. In rev-vdW-DF2, 29 differences between them of over 0.2 eV (0.87 on average) were 58% off, and 86% had the right sign. So rev-vdW-DF2 missed our pass mark (0.2 eV and 25%, with differences under 50% off and 85% right in sign). RPBE met it. Trends between faces are barely tested. No measured case had a halogen, a precursor or a large ligand, or was on Mo or a silicide.", "In all 26 whole reactions that were checked against tabulated enthalpies (of metal halides, carbonyls and RuO₄), all four methods put the way from the gaseous precursor to the film too far uphill, by a mean 1.6 to 1.9 eV a molecule (47% to 57% of the mean size). Their spread doesn't show this error, and how it's shared among the steps is unknown.", "A random 162 steps were searched again on PET-MAD alone, about three times as hard and from another seed. In rev-vdW-DF2 its top was over 0.1 eV lower (about 14% of a typical barrier) in 24, and that much higher in 11. Only 10 of the lower ones were converged saddles that lead to the products, and those were at most 0.5 eV lower.", "As a test of the program alone, VASP made r²SCAN+rVV10 single points on the same structures for 1099 steps of smaller fragments without spin. Its barriers differed from our DFT code's by a mean 0.004 eV (0.6% of their mean size), and by at most 0.03."], "outcome": "The top is a saddle that was converged on DFT's forces, with a negative curvature along its mode. DFT relaxations from its two sides gave the structures before and after it. Those could stop at 0.05 eV/Å, so either may be a shelf and no true minimum.", "top_above_the_reactants_eV": {"rev-vdW-DF2": 1.59, "r²SCAN+rVV10": 1.7, "optB88-vdW": 1.54, "RPBE": 1.45, "range": "0.25 eV, 16% of their mean size (0.16 eV without RPBE)"}, "reaction_energy_eV": {"rev-vdW-DF2": 0.94, "r²SCAN+rVV10": 0.97, "optB88-vdW": 0.88, "RPBE": 0.88, "range": "0.09 eV, 10% of their mean size (0.09 eV without RPBE)", "signs": "agree"}, "rates": {"about": "By transition-state theory, at kT/h over the highest in free energy of the top and the two sides, with no tunnelling, diffusion or count of equivalent paths. Where two fragments meet, a constant is per site, and is to be multiplied by both coverages. The adsorbate's atoms vibrate harmonically on a rigid slab, with imaginary modes and those under 50 cm⁻¹ raised to that, which understates the entropy of what is loosely bound.", "°C": [200, 300, 400], "forward": {"rev-vdW-DF2_zero_point_change_to_the_top_eV": -0.02, "rev-vdW-DF2_prefactor_over_the_top_at_300_°C_per_s": "5.7e+13", "log10_rate_constant_per_s": {"rev-vdW-DF2": [-3.1, -0.1, 2.0], "r²SCAN+rVV10": [-4.2, -1.1, 1.2], "optB88-vdW": [-2.5, 0.3, 2.4], "RPBE": [-1.6, 1.1, 3.0], "range": [2.6, 2.2, 1.8], "range_without_RPBE": [1.7, 1.4, 1.2]}}, "backward": {"rev-vdW-DF2_zero_point_change_to_the_top_eV": -0.08, "rev-vdW-DF2_prefactor_over_the_top_at_300_°C_per_s": "6.1e+13", "log10_rate_constant_per_s": {"rev-vdW-DF2": [7.6, 8.7, 9.5], "r²SCAN+rVV10": [6.8, 8.1, 9.0], "optB88-vdW": [7.5, 8.7, 9.5], "RPBE": [8.5, 9.5, 10.2], "range": [1.7, 1.4, 1.2], "range_without_RPBE": [0.8, 0.6, 0.5]}}}, "in_rev-vdW-DF2": {"apart": {"Al(N(CH3)2)3*": "Al to 2 Al and 1 Zr; N to 1 Al (×2)", "ZrF4*": "Zr to 4 Al and 1 Zr; F to 1 Al (×4)", "Al(N(CH3)2)3F*": "Al to 1 Al; N to 1 Al (×3)", "ZrF3*": "Zr to 5 Al; F to 1 Al (×2)"}, "along_the_path": {"before": {"eV_against_the_top_on_the_structures_mesh": -1.28, "parting_Zr29–F31_Å": 2.1, "forming_Al1–F31_Å": 3.65, "bonded": "Al to 2 Al and 1 Zr; N to 1 Al (×2); Zr to 4 Al and 1 Zr; F to 1 Al (×4)"}, "top": {"eV_against_the_top_on_the_structures_mesh": 0.0, "parting_Zr29–F31_Å": 3.4, "forming_Al1–F31_Å": 2.02, "bonded": "Al to 2 Al; N to 1 Al (×2); Zr to 4 Al and 1 Zr; F to 1 Al (×3)"}, "after": {"eV_against_the_top_on_the_structures_mesh": -0.45, "parting_Zr29–F31_Å": 4.93, "forming_Al1–F31_Å": 1.69, "bonded": "N to 1 Al (×2); Zr to 4 Al and 1 Zr; F to 1 Al (×2)"}}, "at_the_top": {"bonds_to_the_slab_Å": {"Al1–Al(s)": [2.93, 3.05], "N6–Al(s)": [1.98], "N15–Al(s)": [2.03], "Zr29–Zr(s)": [3.01], "Zr29–Al(s)": [3.04, 3.04, 3.26, 3.28], "F31–Al(s)": [1.86], "F32–Al(s)": [1.98], "F33–Al(s)": [1.99]}, "own_bonds_Å": {"Al1–N6": 2.08, "C2–N6": 1.49, "N6–C7": 1.48, "Al1–N15": 1.97, "C11–N15": 1.48, "N15–C16": 1.48, "Al1–N24": 1.82, "C20–N24": 1.45, "N24–C25": 1.45, "Zr29–F30": 1.91, "Al1–F31": 2.02, "Zr29–F32": 2.05, "Zr29–F33": 2.06}, "bader_charge_e": -2.03, "bader_charges_e": {"Al1": 2.2, "C2": 0.29, "N6": -1.48, "C7": 0.28, "C11": 0.29, "N15": -1.5, "C16": 0.28, "C20": 0.36, "N24": -1.36, "C25": 0.36, "Zr29": 1.71, "F30": -0.69, "F31": -0.97, "F32": -0.85, "F33": -0.85}, "work_function_eV": {"clean": 4.21, "with_it": 3.91}, "d_band_centre_of_the_bonded_atoms_when_clean_eV": 1.24, "largest_move_of_a_slab_atom_Å": 0.21, "wavenumbers_cm-1": "37i 59 62 67 69 72 94 97 106 106 114 134 137 149 153 156 182 188 193 196 205 211 218 221 225 236 241 255 263 277 300 310 315 335 352 391 409 439 445 457 476 491 523 602 616 871 884 971 1005 1012 1054 1062 1070 1078 1081 1088 1122 1124 1131 1157 1189 1200 1248 1375 1382 1394 1401 1407 1410 1415 1416 1419 1421 1425 1428 1436 1445 1449 1455 1463 1471 2798 2813 2849 2851 2863 2864 2900 2906 2938 2943 2955 2967 2988 2990 3020 3028 3054 3057", "structure_Å": "Al1 0.00 0.00 2.09; C2 -2.87 -1.10 2.88; H3 -2.77 -2.13 2.52; H4 -2.57 -1.05 3.94; H5 -3.94 -0.83 2.81; N6 -2.08 -0.16 2.04; C7 -2.51 1.20 2.41; H8 -3.60 1.33 2.23; H9 -1.99 1.96 1.81; H10 -2.32 1.40 3.48; C11 -0.12 -2.93 2.85; H12 -0.14 -2.71 3.93; H13 0.41 -3.89 2.71; H14 -1.14 -3.06 2.47; N15 0.60 -1.87 2.09; C16 2.01 -1.91 2.53; H17 2.42 -2.94 2.43; H18 2.09 -1.62 3.59; H19 2.64 -1.23 1.94; C20 -0.28 0.28 4.94; H21 -0.56 -0.78 4.83; H22 0.49 0.33 5.73; H23 -1.16 0.82 5.33; N24 0.23 0.83 3.70; C25 0.64 2.21 3.89; H26 1.45 2.30 4.64; H27 1.01 2.65 2.95; H28 -0.20 2.84 4.25; Zr29 4.78 2.36 1.57; F30 3.46 3.33 2.55; F31 1.74 0.85 1.51; F32 6.62 3.21 1.92; F33 4.85 0.30 1.72; Al(s) -2.24 -0.63 0.13; Al(s) 0.22 -2.14 0.11; Zr(s) 4.70 2.64 -1.43; Al(s) 4.59 5.22 -0.03; Al(s) 7.03 3.75 0.07; Al(s) 4.82 -0.10 -0.23; Al(s) 2.21 1.42 -0.19"}}, "notes": ["Whatever has over nine atoms other than H is in a wider cell than the rest. Each energy is taken against its own cell's clean slab."], "run_times": ["a search for a fragment's poses with the learned potential PET-MAD (168 atoms): 2,512 s on 16 vCPUs (AMD EPYC).", "a search for a step's saddles with the learned potential PET-MAD (173 atoms): 5,334 s on 16 vCPUs (Intel Xeon).", "rev-vdW-DF2 search for a saddle and its ends in our DFT code, with the learned potential PET-MAD choosing the steps, 2 runs (173 atoms): 1,668 to 2,169 s each on 16 vCPUs (AMD EPYC, Intel Xeon).", "rev-vdW-DF2 relaxation of a slab in our DFT code (140 atoms): 65 s on 16 vCPUs (AMD EPYC).", "rev-vdW-DF2 single point on a slab in our DFT code, with a search for lower electronic states, 3 runs (140 to 173 atoms): 54 to 484 s each on 16 vCPUs (AMD EPYC, Intel Xeon).", "r²SCAN+rVV10 single point on a slab in our DFT code, with a search for lower electronic states, 2 runs (140 to 173 atoms): 207 to 318 s each on 16 vCPUs (AMD EPYC, Intel Xeon).", "optB88-vdW single point on a slab in our DFT code, with a search for lower electronic states, 2 runs (140 to 173 atoms): 87 to 137 s each on 16 vCPUs (AMD EPYC, Intel Xeon).", "RPBE single point on a slab in our DFT code, with a search for lower electronic states, 2 runs (140 to 173 atoms): 33 to 61 s each on 16 vCPUs (AMD EPYC).", "searches for saddles and their ends with a learned potential, and not DFT (173 atoms): 15 s on one shared H100.", "rev-vdW-DF2 force constants of an adsorbate by finite differences in our DFT code, 6 runs (173 atoms): 1,068 to 3,433 s each on 16 vCPUs (AMD EPYC, Intel Xeon)."]}